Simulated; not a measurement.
{"series": "A molecule breaks one of a surface atom's bonds (the etchant: F₂; the proton's relay: none; the surface: Si(100)-(2×1), with one H on each dimer atom; the site: 1; the atom's end groups at first: F; the kind of bond: one to the solid; the earlier steps' gas: HF)", "what_changes": "the number of earlier steps on that atom, and where an atom has unlike bonds the one that breaks", "about": "These values are gathered from the members' own records, and the series may have further members that aren't given here. A pair of members is compared in the methods that have both. The methods disagree on it if two put it in opposite orders, each by more than any stated margin, and it's otherwise too close to tell if one is within that margin. Signs are counted likewise. A percentage is null where the mean size is within the margin. Agreement between methods doesn't show that they're right.", "quantities": [{"quantity": "the reaction energy, in eV", "methods_and_checks": ["Plane-wave PAW DFT on slabs in the DFT code, with no zero-point terms. A learned potential proposed the structures, r²SCAN+rVV10 converged them, and any other method is a single point on those. Where 17 saddles from the same search were set against experiments, mostly for small molecules on silicon and metals, r²SCAN+rVV10's energy from the gas was off by 0.38 eV on average (70% of their mean size), and too low in 16. Against seven measured activation energies of eliminations from silanes, halodisilanes and germanes in the gas, r²SCAN+rVV10 with zero-point terms was off by 0.18 eV on average (8%), and missed our mark on the changes between like reactions (0.28 eV off, or about 100% of their mean size). On those molecules ωB97M-V (7%) and CCSD(T) (5%) met our marks. The highest step of one atom's removal didn't predict the measured activation energies of eight whole etches of Si and SiO₂, and missed our mark. Three of those, all by halogens or their atoms, had a stage for which no path to a stable product was found, and the other five were off by 0.8 eV on average (about 80%). RPBE has no dispersion term, so can put a state that dispersion binds, as it does a large adsorbed molecule, far too high. The methods' agreement is therefore also counted without it."], "members": [{"member": "0, (*Si)₂(*SiH)SiF, bond to *Si (a back bond)", "note": "Its own record lists a doubt. A search for the etchant's first reaction there has a record of its own.", "r²SCAN+rVV10": -7.27, "HSE06-D3(BJ)": -6.99, "rev-vdW-DF2": -6.88, "RPBE": -6.21, "ωB97M-V": -7.4}, {"member": "0, (*Si)₂(*SiH)SiF, bond to *SiH (a dimer bond)", "note": "Its own record lists a doubt. A search for the etchant's first reaction there has a record of its own. It's to the lowest product found. The first search's product gives -8.21 eV in r²SCAN+rVV10.", "r²SCAN+rVV10": -8.27, "HSE06-D3(BJ)": -8.05, "rev-vdW-DF2": -7.84, "RPBE": -7.16, "ωB97M-V": -8.4}, {"member": "1, (*Si)₂SiF₂, bond to *Si (a back bond)", "note": "Its own record lists a doubt. A search for the etchant's first reaction there has a record of its own.", "r²SCAN+rVV10": -7.9, "HSE06-D3(BJ)": -7.6, "rev-vdW-DF2": -7.43, "RPBE": -6.77, "ωB97M-V": -8.01}, {"member": "2, (*Si)SiF₃, bond to *Si (a back bond)", "note": "Its own record lists a doubt. Earlier steps left its group in a pit, and the value includes the relief of any strain there.", "r²SCAN+rVV10": -8.04, "HSE06-D3(BJ)": -7.81, "rev-vdW-DF2": -7.66, "RPBE": -7.91, "ωB97M-V": -8.07}], "agreement": {"margin": 0.03, "all methods but RPBE": {"on_each_member's_sign": {"agree": 4, "disagree": 0}, "on_each_pair's_order": {"agree": 6, "disagree": 0}}, "all methods": {"on_each_member's_sign": {"agree": 4, "disagree": 0}, "on_each_pair's_order": {"agree": 5, "disagree": 1}}, "HSE06-D3(BJ) against r²SCAN+rVV10": {"on_each_member's_sign": {"agree": 4, "disagree": 0}, "on_each_pair's_order": {"agree": 6, "disagree": 0}, "mean_difference": 0.257, "mean_absolute_difference_as_percent_of_the_mean_size": 3.3, "mean_absolute_difference_in_changes_between_members_as_percent_of_their_mean_size": 9.2}, "rev-vdW-DF2 against r²SCAN+rVV10": {"on_each_member's_sign": {"agree": 4, "disagree": 0}, "on_each_pair's_order": {"agree": 6, "disagree": 0}, "mean_difference": 0.417, "mean_absolute_difference_as_percent_of_the_mean_size": 5.3, "mean_absolute_difference_in_changes_between_members_as_percent_of_their_mean_size": 9.9}, "ωB97M-V against r²SCAN+rVV10": {"on_each_member's_sign": {"agree": 4, "disagree": 0}, "on_each_pair's_order": {"agree": 6, "disagree": 0}, "mean_difference": -0.1, "mean_absolute_difference_as_percent_of_the_mean_size": 1.3, "mean_absolute_difference_in_changes_between_members_as_percent_of_their_mean_size": 10.2}, "RPBE against r²SCAN+rVV10": {"on_each_member's_sign": {"agree": 4, "disagree": 0}, "on_each_pair's_order": {"agree": 5, "disagree": 1}, "mean_difference": 0.857, "mean_absolute_difference_as_percent_of_the_mean_size": 10.9, "mean_absolute_difference_in_changes_between_members_as_percent_of_their_mean_size": 97.1}}}]}